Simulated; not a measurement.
{"material": "amorphous SiO₂/largely crystalline HfO₂ with an oxide layer of 50% Dy and 50% Zr, at 3.6×10¹⁴ cations/cm²", "family": "thinner and thicker dipole layers between amorphous silica and largely crystalline hafnia", "design": {"dopant": "Dy", "codopant": "Zr", "share": 50, "cations": 4}, "added_cations_1e14_per_cm2": {"Dy": 1.81, "Zr": 1.81}, "method": "Learned potentials made this structure. NEP89 quenched the two films, and PET-MAD relaxed them, and then, with every mass set to 25 u, melted the middle of the stack at 5000 K, held it at 3200 K for 4.5 ps, cooled it to 1400 K in 9 ps and then to 100 K, and relaxed it. r²SCAN in our DFT code at 500 eV (PAW, Γ point, dipole correction) then relaxed it for up to 12 steps, towards 0.12 eV/Å. Atoms tagged 0 stayed where the potentials put them, and those tagged 2 moved as one body. The undoped stacks' and crystalline oxides' values were calculated beforehand in our DFT code, with the same PAW files. A threshold shift is the vacuum step of a blank, which is the same stack with a layer of HfO₂, less this stack's. The learned potential is poor for open 4f shells, so it melted Y in place of Dy, and only the DFT relaxation tells the two apart. There Dy is trivalent, with its 4f electrons held in the core, so their levels are left out of the gap. The blank's layer has as many cations as this one. What HSE06 adds to the blank is taken from a blank with eight. No cell was tested for whether bonds still join the silica to the hafnia.", "check_against_measurements": "At this dose the method failed its check. With La, Al and Y, mean shifts from the blank were 0.165 V off, where predicting no shift gives 0.166, though the three came out in the measured order. From the stack with no layer, which wasn't the check's zero, they were 0.05 V off. The measured values were interpolated or scaled from other doses, and the other elements and quantities are unchecked at this one. Measured with Dy alone, in other stacks: about −0.25 V from a 1 nm cap, of which an unknown share reached the interface (Van Elshocht et al., Journal of Vacuum Science and Technology B 27, 209, 2009). No measured shift was compared for Zr.", "limits": "There is no silicon channel, gate metal or fixed charge, and the layer was put at the interface by hand. The potentials have no explicit long-range electrostatics. PET-MAD's energies favour large dipoles more than r²SCAN's do, so it probably exaggerates differences between layers. The slab's free faces can set its gap. The melt's height is fixed by an assumed volume for each oxide, which the added thickness mostly repeats.", "note": "This is one small glass. Its step scatters from glass to glass by 0.6 to 1.2 V, depending on the layer, so only the mean of many is a prediction. A state's shares are as our DFT code divides it among the atoms, and another division would give other shares.", "caution": "Some of these results are doubtful; see the notes after them.", "zero_of_the_shifts": "The blank only adds HfO₂ to HfO₂, which should shift nothing, yet its vacuum step lies 0.21 ± 0.05 V from that of the stack with no layer, for an unknown cause. So the zero of these shifts is unsure by about that much, and those from the blank were mostly more negative than the measured ones. This layer's mean shift is negative from the blank and positive from the stack with no layer, so the calculation doesn't show which way it moves a threshold.", "threshold_shift_of_all_cells_V": {"mean": -0.064, "standard_error": 0.065, "cells": 128, "mean_from_the_stack_with_no_layer": 0.15}, "r2SCAN": {"vacuum_step_hafnia_less_silica_eV": -1.782, "slab_gap_eV": 4.387, "highest_filled_state_shares": {"Si": 0.01, "O": 0.94, "Hf": 0.01, "Zr": 0.0, "Dy": 0.03}, "lowest_empty_state_shares": {"Si": 0.0, "O": 0.4, "Hf": 0.58, "Zr": 0.02, "Dy": 0.0}, "threshold_shift_V": -0.043, "largest_force_left_eV_per_angstrom": 0.102, "dopants": {"Dy": {"effective_coordination_number": 4.73, "oxygen_bond_angstrom": 2.225, "share_of_its_oxygens_on_Si": 0.3, "share_of_its_oxygens_on_Hf": 0.8}, "Zr": {"effective_coordination_number": 4.9, "oxygen_bond_angstrom": 2.052, "share_of_its_oxygens_on_Si": 0.45, "share_of_its_oxygens_on_Hf": 0.73}}, "Si_O_Si_bridges": 43, "oxygens_on_one_Si": 10, "O_O_bonds": 0}, "structure_from_the_learned_potentials": {"cell_angstrom": [10.5, 10.5, 28.0], "elements": "Si O Si O O O O O O Si O O Si O O O Si O O O Si O O O Si O O O O O Si O Si Si Si Si Si Si O O O O O Si Si O O O Si O O Si O Si Si O O Si O Si O O O O Si O O O O O Si O O Hf O O O O O O O O Hf Hf O Hf O O Hf O O O O O O O O O Hf Hf Hf Hf Hf Hf Hf O Hf O O O O O Hf Hf Hf Hf O O O Hf O O O Hf O O O Hf O O O O O Hf Hf O O O O Hf O Hf O O Zr Dy O O O Dy O O O Zr O", "tags": "00101001100001000111111100000101000011100011011011010110011001000110111021122122111211212121211222121211122111121121221122221122221212211212122111111111111", "positions_angstrom": [[4.132, 8.754, 6.11], [2.688, 8.373, 5.408], [9.321, 9.581, 12.358], [7.721, 10.191, 6.471], [8.033, 8.62, 12.348], [3.812, 10.216, 6.718], [1.936, 1.716, 6.228], [4.533, 2.38, 10.441], [10.491, 4.567, 14.041], [5.612, 3.394, 6.822], [0.353, 2.418, 8.318], [10.269, 0.332, 6.824], [8.254, 7.881, 8.645], [9.481, 2.816, 10.501], [8.756, 3.938, 8.08], [3.432, 5.638, 8.528], [9.342, 2.672, 8.911], [2.289, 1.716, 11.249], [1.359, 6.62, 13.004], [7.062, 2.257, 10.7], [1.454, 5.123, 13.632], [5.804, 4.646, 10.678], [1.118, 1.958, 13.613], [1.482, 6.838, 10.389], [0.407, 1.832, 6.78], [3.043, 1.366, 8.497], [9.001, 9.326, 8.628], [4.945, 4.82, 6.398], [0.233, 7.231, 5.729], [0.169, 8.751, 11.888], [9.237, 6.753, 6.168], [3.748, 7.833, 9.666], [8.638, 3.799, 6.453], [2.546, 6.866, 9.153], [3.883, 5.871, 6.973], [1.753, 7.31, 6.255], [1.428, 7.7, 11.809], [8.487, 1.949, 11.477], [3.948, 10.343, 10.457], [9.83, 2.774, 5.952], [2.514, 5.866, 6.078], [5.71, 3.415, 8.426], [3.728, 2.18, 13.61], [9.938, 9.998, 15.417], [7.04, 8.724, 6.252], [8.001, 1.404, 18.68], [9.389, 10.063, 13.904], [8.46, 1.379, 8.433], [5.86, 3.164, 10.032], [8.955, 0.369, 11.423], [4.424, 7.41, 6.998], [7.006, 7.739, 11.497], [5.634, 8.903, 5.448], [5.882, 5.04, 12.254], [2.36, 2.485, 12.703], [9.16, 6.843, 7.791], [8.917, 5.226, 5.74], [3.394, 1.316, 10.104], [7.778, 7.407, 10.097], [3.354, 1.25, 6.929], [6.888, 8.104, 7.773], [6.514, 3.736, 13.002], [7.098, 3.296, 6.156], [4.581, 2.198, 6.418], [8.854, 0.055, 7.584], [2.853, 8.509, 11.981], [0.873, 10.231, 17.724], [1.863, 7.658, 7.875], [6.785, 6.379, 12.323], [2.318, 5.213, 15.018], [4.056, 8.802, 10.892], [8.114, 7.74, 5.505], [9.071, 1.553, 22.538], [4.075, 3.343, 18.481], [2.711, 5.096, 18.838], [6.262, 1.551, 22.588], [9.072, 5.056, 22.535], [10.437, 8.327, 18.742], [1.332, 3.302, 20.776], [3.827, 8.552, 22.539], [7.999, 6.756, 17.0], [0.046, 4.901, 18.641], [1.369, 8.319, 17.249], [10.366, 10.3, 22.164], [7.971, 3.366, 16.804], [1.448, 1.61, 17.245], [3.822, 1.558, 22.534], [2.114, 4.087, 12.55], [7.699, 1.553, 21.065], [5.908, 5.144, 15.272], [3.863, 6.801, 20.579], [6.11, 1.667, 15.05], [9.078, 8.554, 22.538], [5.511, 6.979, 16.914], [3.15, 0.272, 16.683], [3.819, 5.056, 22.539], [6.261, 5.051, 22.589], [3.857, 3.309, 20.579], [6.653, 5.129, 17.148], [5.116, 6.802, 22.165], [4.14, 6.901, 18.494], [2.451, 5.053, 21.063], [9.32, 3.314, 18.37], [9.409, 6.606, 18.452], [5.273, 3.407, 14.445], [6.582, 3.303, 20.775], [10.369, 6.802, 22.16], [5.832, 10.302, 16.865], [8.72, 2.37, 13.015], [8.745, 9.74, 16.588], [7.975, 4.983, 18.913], [9.108, 3.301, 20.581], [1.543, 5.0, 17.067], [6.624, 1.734, 17.108], [7.699, 5.053, 21.064], [4.155, 10.376, 18.446], [9.111, 10.301, 20.581], [1.012, 5.053, 22.586], [4.518, 5.245, 13.108], [9.548, 10.264, 18.555], [1.012, 1.551, 22.592], [6.268, 8.554, 22.59], [6.585, 10.301, 20.773], [5.111, 3.303, 22.163], [5.389, 3.321, 16.857], [0.301, 6.623, 16.897], [6.587, 6.804, 20.778], [5.119, 10.301, 22.163], [1.335, 10.303, 20.776], [3.862, 10.299, 20.582], [10.5, 1.714, 18.693], [9.112, 6.804, 20.578], [0.668, 8.973, 15.471], [2.454, 8.554, 21.065], [2.448, 1.553, 21.065], [5.266, 1.598, 18.652], [2.748, 3.248, 16.982], [1.338, 6.804, 20.771], [5.242, 5.109, 18.629], [10.362, 3.301, 22.165], [2.733, 1.551, 18.949], [7.704, 8.553, 21.066], [1.019, 8.551, 22.588], [7.96, 8.68, 18.924], [6.825, 8.523, 17.305], [4.268, 6.647, 14.9], [2.891, 6.878, 16.876], [0.24, 3.367, 16.613], [4.717, 8.653, 14.571], [4.45, 0.136, 14.918], [2.771, 8.594, 18.858], [5.578, 8.514, 11.376], [5.287, 8.64, 18.724], [10.018, 2.707, 14.463], [10.362, 1.052, 15.77]]}, "structure_after_r2SCAN": {"cell_angstrom": [10.5, 10.5, 28.0], "elements": "Si O Si O O O O O O Si O O Si O O O Si O O O Si O O O Si O O O O O Si O Si Si Si Si Si Si O O O O O Si Si O O O Si O O Si O Si Si O O Si O Si O O O O Si O O O O O Si O O Hf O O O O O O O O Hf Hf O Hf O O Hf O O O O O O O O O Hf Hf Hf Hf Hf Hf Hf O Hf O O O O O Hf Hf Hf Hf O O O Hf O O O Hf O O O Hf O O O O O Hf Hf O O O O Hf O Hf O O Zr Dy O O O Dy O O O Zr O", "tags": "00101001100001000111111100000101000011100011011011010110011001000110111021122122111211212121211222121211122111121121221122221122221212211212122111111111111", "positions_angstrom": [[4.132, 8.754, 6.11], [2.688, 8.373, 5.408], [9.262, 9.61, 12.217], [7.721, 10.191, 6.471], [7.996, 8.628, 12.305], [3.812, 10.216, 6.718], [1.936, 1.716, 6.228], [4.44, 2.471, 10.46], [10.335, 4.638, 13.865], [5.612, 3.394, 6.822], [0.353, 2.418, 8.318], [10.269, 0.332, 6.824], [8.254, 7.881, 8.645], [9.418, 2.838, 10.499], [8.756, 3.938, 8.08], [3.432, 5.638, 8.528], [9.342, 2.672, 8.911], [2.171, 1.713, 11.165], [1.279, 6.693, 12.953], [6.973, 2.247, 10.646], [1.317, 5.155, 13.478], [5.794, 4.704, 10.598], [0.926, 2.048, 13.494], [1.469, 6.837, 10.367], [0.407, 1.832, 6.78], [3.043, 1.366, 8.497], [9.001, 9.326, 8.628], [4.945, 4.82, 6.398], [0.233, 7.231, 5.729], [0.118, 8.797, 11.751], [9.237, 6.753, 6.168], [3.719, 7.878, 9.641], [8.638, 3.799, 6.453], [2.546, 6.866, 9.153], [3.883, 5.871, 6.973], [1.753, 7.31, 6.255], [1.376, 7.749, 11.74], [8.39, 1.944, 11.411], [3.954, 10.4, 10.487], [9.83, 2.774, 5.952], [2.514, 5.866, 6.078], [5.71, 3.415, 8.426], [3.538, 2.231, 13.497], [9.848, 10.058, 15.235], [7.04, 8.724, 6.252], [7.888, 1.45, 18.445], [9.332, 10.162, 13.728], [8.46, 1.379, 8.433], [5.799, 3.195, 10.019], [8.869, 0.376, 11.279], [4.424, 7.41, 6.998], [6.969, 7.741, 11.464], [5.634, 8.903, 5.448], [5.786, 5.089, 12.17], [2.178, 2.533, 12.586], [9.16, 6.843, 7.791], [8.917, 5.226, 5.74], [3.356, 1.353, 10.097], [7.767, 7.389, 10.087], [3.354, 1.25, 6.929], [6.888, 8.104, 7.773], [6.354, 3.758, 12.915], [7.098, 3.296, 6.156], [4.581, 2.198, 6.418], [8.854, 0.055, 7.584], [2.803, 8.551, 11.94], [0.765, 10.269, 17.542], [1.863, 7.658, 7.875], [6.721, 6.401, 12.313], [2.208, 5.178, 14.845], [4.03, 8.842, 10.867], [8.114, 7.74, 5.505], [8.946, 1.589, 22.3], [3.964, 3.375, 18.257], [2.597, 5.143, 18.612], [6.137, 1.586, 22.35], [8.947, 5.091, 22.297], [10.316, 8.366, 18.521], [1.207, 3.338, 20.538], [3.702, 8.587, 22.301], [7.872, 6.795, 16.761], [-0.079, 4.956, 18.433], [1.251, 8.361, 17.044], [10.241, 10.336, 21.926], [7.876, 3.388, 16.532], [1.336, 1.64, 17.037], [3.697, 1.594, 22.296], [1.955, 4.134, 12.369], [7.574, 1.588, 20.827], [5.734, 5.198, 15.072], [3.738, 6.837, 20.341], [5.961, 1.696, 14.847], [8.953, 8.589, 22.3], [5.388, 7.009, 16.703], [3.031, 0.296, 16.462], [3.694, 5.091, 22.301], [6.136, 5.087, 22.351], [3.732, 3.344, 20.341], [6.534, 5.18, 16.918], [4.991, 6.838, 21.926], [4.025, 6.937, 18.264], [2.326, 5.089, 20.825], [9.211, 3.357, 18.138], [9.279, 6.659, 18.212], [5.08, 3.431, 14.322], [6.457, 3.338, 20.537], [10.244, 6.838, 21.922], [5.699, 10.35, 16.648], [8.54, 2.345, 12.957], [8.639, 9.769, 16.369], [7.849, 5.01, 18.667], [8.983, 3.337, 20.343], [1.423, 5.046, 16.867], [6.511, 1.765, 16.881], [7.574, 5.088, 20.826], [4.047, 10.412, 18.22], [8.986, 10.336, 20.342], [0.887, 5.088, 22.348], [4.367, 5.316, 12.912], [9.431, 10.31, 18.332], [0.887, 1.587, 22.354], [6.143, 8.589, 22.352], [6.46, 10.337, 20.534], [4.986, 3.338, 21.924], [5.283, 3.356, 16.63], [0.18, 6.666, 16.676], [6.462, 6.839, 20.54], [4.994, 10.336, 21.925], [1.21, 10.338, 20.538], [3.737, 10.335, 20.343], [10.389, 1.762, 18.487], [8.987, 6.839, 20.34], [0.587, 9.043, 15.273], [2.329, 8.589, 20.826], [2.323, 1.588, 20.827], [5.156, 1.64, 18.426], [2.636, 3.279, 16.772], [1.213, 6.84, 20.532], [5.125, 5.14, 18.399], [10.237, 3.337, 21.927], [2.627, 1.578, 18.721], [7.578, 8.588, 20.828], [0.893, 8.586, 22.349], [7.833, 8.707, 18.682], [6.688, 8.56, 17.056], [4.131, 6.7, 14.696], [2.772, 6.921, 16.649], [0.126, 3.422, 16.428], [4.714, 8.682, 14.426], [4.341, 0.161, 14.708], [2.659, 8.632, 18.629], [5.551, 8.53, 11.328], [5.175, 8.676, 18.498], [9.829, 2.804, 14.371], [10.237, 1.106, 15.631]]}, "notes_on_the_results": {"known_limit": "Where our DFT code holds a lanthanide's 4f shell in the core, it uses pslibrary's PAW files with an added f projector. That projector was set by agreement with VASP, so a repeat in VASP isn't wholly independent. "}, "run_times": ["melt and quench of 2 cells with the learned potential PET-MAD, 64 runs (155 atoms): 1,913 to 5,503 s each on 4 vCPUs (AMD EPYC, Intel Xeon).", "r²SCAN relaxation in our DFT code, 128 runs (155 atoms): 96 to 713 s each on 16 vCPUs (AMD EPYC, Intel Xeon).", "HSE06 single point in our DFT code, 4 runs (155 atoms): 552 to 812 s each on 16 vCPUs (AMD EPYC)."]}